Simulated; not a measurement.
{"formula": "BaYCoMnO5", "space_group": "Cm", "property": "magnetocrystalline anisotropy and orbital moments", "method": {"name": "r²SCAN with spin–orbit coupling, by second variation with a local stand-in for r²SCAN's exchange–correlation kernel in the spins' response", "program": "dft", "known_error": "On 20 ferromagnetic metals in our tests, given their measured structures and orders, it had the measured easy direction for 15 and the anisotropy constant within a factor of two for 10, but another order can reverse its sign."}, "notes": ["These values belong to the calculated collinear order, which may well not be the real one, and another order would have others.", "The finest k-mesh has 1,600 points, with 131 empty bands and a smearing of 0.1 eV.", "In the calculated order, spins are opposed in all of the Co–Mn pairs at 3.57 Å and in none of the Co–Co pairs at 3.90 Å. The real crystal's pattern can be another.", "An element's sites are numbered as they come in the structure.", "The remaining notes are on the crystal's structure and ground state.", "r²SCAN+U can choose the wrong magnetic order, or give one to a crystal that really has none.", "With a U, an order of the d orbitals can distort a crystal far more than it really does."], "caution": "The crystal's structure or ground state is in some doubt; see the notes after the results.", "structure": {"cell": {"a": 5.522, "b": 5.503, "c": 7.591, "beta": 90.04}, "sites": [["Ba", "2a", 0, 0, 0], ["Y", "2a", 0.004, 0, 0.5176], ["Co", "2a", 0.5017, 0, 0.7463], ["Mn", "2a", 0.5031, 0, 0.2763], ["O", "2a", 0.5051, 0, 0.0122], ["O", "4b", 0.2533, 0.25, 0.3235], ["O", "4b", 0.2548, 0.2496, 0.6945]], "relaxed_in": "r²SCAN+U (U = 2.3 eV on Co and 1.7 eV on Mn)", "starting_structure": "a calculated one from the Materials Project"}, "values": {"anisotropy_constant_MJ_per_m3": null}, "ground_state": {"method": "r²SCAN+U", "program": "dft", "energy_above_hull_meV_per_atom": 39, "magnetic_order": "ferrimagnetic", "kind_of_order_is_decided_in_this_method": false}, "notes_on_the_results": {"notes": ["None of the figures below is given as a value, since it is an oxide or a halide that comes out as a metal, which is often false and then spoils the anisotropy.", "Spin–orbit coupling is added to the collinear state by second variation. In r²SCAN the spin moments within atomic spheres are Co −2.23, Mn 3.39, O2 0.03, O3 −0.09, O1 0.07 μB. This calculation leaves out the U, so its moments and gap differ from the ground state's. The net spin moment gives μ₀M = 0.15 T. The magnetic atoms are taken to be those of Co and Mn.", "The easiest direction comes out as [0.95 1 0.01]. Spins along [1 −0.96 0] cost 0.010 meV per magnetic atom more, and along c, the hardest, 1.074. The barrier between the first two is K = 0.029 MJ/m³, to within about 0.335 from the k-points and their smearing.", "Orbital moments within atomic spheres, in second variation, with the spins along [0.95 1 0.01] and then along [1 −0.96 0], and positive where parallel to the atom's spin: Co 0.105 and 0.104; Mn −0.006 and −0.006 μB.", "The remaining notes are on the crystal's structure and ground state.", "The crystal's structure is within 0.1 Å of space group P4mm.", "The crystal's relaxation began in space group Pm with 18 atoms in the primitive cell, and ended within 0.03 Å of the higher symmetry of space group Cm.", "Another structure of this formula, one from the Materials Project in space group P4/nmm, lies 30 meV per atom below the crystal.", "The crystal comes out as a metal with its U, which suits insulators: a U favours moments, and an order of charges or orbitals that would open a gap can be missed."]}, "run_times": {"this_property": ["r²SCAN single point with force-theorem magnetic anisotropy, 2 runs (18 atoms, 200 k-points, spin-polarised): 6.6 min and 19 min (1,600-point k-mesh for the non-self-consistent bands) on 16 vCPUs (AMD EPYC).", "pymatgen, Ewald sums of magnetic dipoles: 1 s on 4 vCPUs (AMD EPYC).", "Together these used 6.9 vCPU-hours."]}}